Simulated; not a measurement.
{"formula": "KDyS2", "space_group": "R-3m", "property": "point defect", "of": {"defect": "interstitial K"}, "method": {"name": "HSE06 supercell at one k-point, with the atoms held where r²SCAN+rVV10 left them after a search in PBEsol, and corrected for its size", "program": "VASP 6.6.1, with our DFT code for the band gap and the permittivities, and pydefect 0.10.1 for the correction"}, "notes": ["Charges from +1 to −1 were calculated, in a supercell of 48 atoms whose images lie 11.1 Å apart. There, at one mean-value k-point, away from Γ, VASP relaxed six defect structures with PBEsol, and then, with r²SCAN+rVV10, the best at each charge that the defect held. A relaxation stops, often at its first step in the second functional, once it is predicted to gain under 4 meV more in the first or 8 meV in the second, and that gain is counted. One that runs out of steps may have up to 50 meV left. The size correction (after Kumagai and Oba) uses a static permittivity of 6.9 to 13.2 by axis.", "Only its likeliest places were calculated, so a lower one may have been missed. Only the nearest neighbours are listed, so longer bonds may be left out.", "The remaining notes are on the crystal's structure and ground state.", "Dy is calculated as trivalent, with its 4f electrons held in the core, so their moment and levels are left out. Its PAW file is pslibrary's, regenerated with an added f projector that was set by agreement with VASP.", "The gap in r²SCAN+rVV10 is usually too narrow, but the 4f levels that are left out, above all Pr's and Tb's, can really lie inside a wide gap, and make the real one narrower still."], "caution": "Some of these results are doubtful; see the notes after them.", "structure": {"cell": {"a": 4.016, "c": 21.791}, "sites": [["K", "3a", 0, 0, 0], ["Dy", "3b", 0, 0, 0.5], ["S", "6c", 0, 0, 0.2347]], "relaxed_in": "r²SCAN+rVV10", "starting_structure": "a measured one from the Crystallography Open Database"}, "values": {"host_band_gap_eV": 3.22, "stable_charges": [1, 0], "transition_levels": [{"charges": "+1/0", "above_valence_band_eV": 3.15, "below_conduction_band_eV": 0.06, "kind": "shallow donor"}]}, "ground_state": {"method": "r²SCAN+rVV10", "program": "our DFT code", "energy_above_hull_meV_per_atom": 0, "magnetic_order_without_4f_moments": "none"}, "notes_on_the_results": {"notes": ["VASP then ran HSE06 on two of the defect's structures and on the perfect cell, with the atoms held. Those are the states that were stable in r²SCAN or might become so, and the hybrid hasn't tested any other charge. The valence-band top is the perfect cell's highest level, moved by r²SCAN's step from its k-point to the true top, and the gap of 3.2 eV is HSE06's by our DFT code. The 4f electrons of Dy are held in the core, so any band edge, level or trapping that they would bring is left out.", "As the Fermi level rises through the gap, the defect's charge goes from +1 to 0. (+1/0) is shallow: no deeper state of its electron was found, and a hydrogen-like model with a calculated band mass of 0.53 free-electron masses binds it by roughly 0.064 eV. No negative state was found to be stable in the gap.", "Counting from the valence-band top, the study from r²SCAN+rVV10's energies, in the same gap, has (+1/0) shallow, about 0.064 eV from the conduction-band bottom by a hydrogen-like model.", "At a charge of +1, it has 4 S at 2.80 to 2.89 Å, 3 K at 2.86 Å and 1 Dy at 3.33 Å.", "In HSE06 some of the charge is in a band at a charge of 0, so that state is left out.", "These further numbers aren't settled. A state at a charge of 0 isn't counted, since some of the charge is in a band. If it is counted, then by HSE06's own states, at +1 and 0, (+1/0) lies 0.04 eV below the conduction-band bottom. The energy of so spread an electron depends on the cell. At its one k-point, the perfect crystal's lowest empty level lies 0.25 eV above the conduction-band bottom, and the electron gains up to 0.11 eV by exchange with itself.", "A shallow level's depth isn't the hybrid's own, since the model takes its mass and permittivity from the study in r²SCAN. HSE06 often makes so wide a gap too narrow, by a few tenths of an eV or, in the widest, by over 2 eV, so levels may lie further from one edge or both than is given, and one just inside the true gap may be missed.", "The remaining notes are on the crystal's structure and ground state.", "Learned potentials relaxed some other structures of this formula and put them higher, and DFT didn't calculate them, so one may still be lower."], "on_the_method": {"known_error": "This sort of defect wasn't checked systematically, but donors' levels deeper than 0.1 eV were 0.3 eV from measured ones on average, and anion vacancies' 0.5 eV."}}, "run_times": {"this_property": ["Our DFT code, r²SCAN single point, 2 runs (4 atoms): 6 s (108 k-points) and 8 s (400 k-points) on 4 vCPUs (AMD EPYC).", "Our DFT code, r²SCAN single point with band energies, 3 runs (4 atoms): from 6 s (108 k-points, bands at 8 k-points) to 8 s (108 k-points, bands at 68 k-points) on 4 vCPUs (AMD EPYC), summing to 20 s.", "Our DFT code, HSE06 single point (4 atoms, 108 k-points): 11 s on 16 vCPUs (AMD EPYC).", "Our DFT code, r²SCAN DFPT Γ-point phonons, permittivity and Born charges with their ground state (4 atoms, 108 k-points, 256-point k-mesh for the field's response in a reduced basis, 400-point k-mesh for the sum of the electric susceptibility): 2.8 min on 4 vCPUs (AMD EPYC).", "pydefect, finite-size charge corrections, 7 runs: 2 to 3 s each on 4 vCPUs (AMD EPYC), summing to 15 s.", "Its runs, timed or not, include those on the perfect crystal, and the semilocal search for the defect's structures."]}}